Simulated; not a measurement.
{"material": "amorphous Si₉₁Mg₉ oxynitride with 82% N", "family": "silicate glasses and oxynitrides", "design": {"base": "Si", "second": "Mg", "second_percent": 9, "third": null, "third_percent": 0, "fourth": null, "fourth_percent": 0, "nitrogen": 82}, "nominal_atomic_percent": {"Mg": 3.82, "N": 47.17, "O": 10.36, "Si": 38.65}, "method": "One cell of this glass, which learned potentials quenched from the melt and DFT then relaxed. One cell's values scatter about the glass's. Springs kept the hot anions from pairing. So fast a quench leaves more disorder than a real glass has, and the composition may really crystallise or unmix. VASP then calculated the cells in r²SCAN+rVV10 at one k-point, without spin. A cell counts as relaxed if no force is over 0.15 eV/Å. A learned potential proposes how the ions follow a strain or a field, and directions in which it slides are pinned. That can leave one cell's modulus a fifth too high. The moduli are Voigt's averages, an upper bound. Neighbours are counted within 1.32 times the cation's usual distance to its three nearest anions, and their means are over the cations. The mean bond length averages each kind of bond's median. The formation energy is from the elements' crystals and molecules, whose runs had their own cutoff and k-meshes, with no correction. The electrons' responses are plain r²SCAN's. The spectrum is of independent electrons on a finer mesh, with the empty bands raised by HSE06's shift. Tauc's line is fitted where α is 30,000 to 200,000 per cm, and no gap is given where it ends well below the cells' lowest transitions. The index is at 633 nm, from ε∞ in a finite field, with that spectrum's dispersion.", "check_against_measurements": {"summary": "Against measurements on dense films and bulk glasses of oxides and oxynitrides, this method's mean error, and its root-mean-square error in a change, were: density 1% low and 5% (45 cases); Young's modulus 18% low and 21% (29 cases); index 1% high and 3% (34 cases); dielectric constant κ 3% low and 37% (76 cases); Tauc gap 13% low and 23% (31 cases, and 1 with no value). Over amorphous materials of all sorts, they were 1% high and 2% for 50 bond lengths, and 1% high and 13% for 53 coordination numbers. No formation energy or thermal conductivity was compared.", "properties": {"density": {"bar": "met", "least_change_taken_as_resolved": "12%"}, "Young's modulus": {"bar": "missed, with an error in a change of 21% (23% among films), against a bar of 11% and 64% for predicting no change", "least_change_taken_as_resolved": "26%"}, "refractive index": {"bar": "missed, with an error in a change of 4.1% among films, against a bar of 3.5% and 19% for predicting no change", "least_change_taken_as_resolved": "7%"}, "dielectric constant κ": {"bar": "missed, with an error in a change of 37% (45% among films), against a bar of 15% and 90% for predicting no change", "least_change_taken_as_resolved": "45%"}, "Tauc gap": {"bar": "missed, with an error in a change of 23%, against a bar of 9% and 39% for predicting no change", "least_change_taken_as_resolved": "26%"}, "mean bond length": {"bar": "missed, with an error in a change of 2.7% among films, against a bar of 2% and 22% for predicting no change", "least_change_taken_as_resolved": "4%"}, "mean coordination number": {"bar": "missed, with an error in a change of 13% (15% among films), against a bar of 10% and 69% for predicting no change", "least_change_taken_as_resolved": "17%"}}}, "atoms_in_the_cell": {"Mg": 4, "N": 46, "O": 11, "Si": 38}, "density_g_per_cm3": 3.034, "youngs_modulus_gpa": 207.317, "mean_coordination": 4.095, "mean_bond_length_angstrom": 1.777, "formation_energy_ev_per_atom": -1.404, "static_dielectric_constant": 8.518, "refractive_index": 1.967, "tauc_gap_ev": 4.674, "bulk_modulus_gpa": 133.752, "shear_modulus_gpa": 83.483, "electronic_dielectric_constant": 3.766, "hse06_gap_between_levels_at_gamma_ev": 3.938, "failures": [], "structure_from_the_learned_potential": {"cubic_cell_side_angstrom": 10.285, "positions_angstrom": {"Mg": [[3.204, 9.146, 1.725], [6.12, 0.858, 1.433], [4.961, 9.176, 5.021], [2.216, 4.668, 7.527]], "N": [[2.028, 2.906, 1.643], [4.076, 7.961, 6.788], [9.37, 9.718, 4.593], [1.275, 3.742, 5.959], [10.083, 1.611, 1.776], [5.97, 10.043, 9.899], [1.691, 7.027, 8.15], [6.933, 9.06, 5.694], [0.76, 4.427, 3.306], [2.944, 1.648, 6.63], [9.211, 6.15, 1.836], [4.939, 0.829, 7.729], [4.725, 0.826, 4.776], [4.923, 5.722, 7.003], [7.318, 4.862, 3.73], [7.651, 7.574, 3.539], [8.304, 3.334, 2.296], [5.899, 2.966, 6.296], [3.229, 3.068, 4.24], [6.739, 7.843, 8.129], [5.917, 2.637, 9.793], [7.619, 1.432, 7.917], [9.455, 8.044, 6.846], [1.267, 5.29, 0.163], [6.863, 4.673, 8.293], [0.822, 1.705, 4.276], [1.622, 8.599, 5.785], [5.223, 6.563, 4.409], [5.315, 7.357, 1.818], [8.827, 3.604, 10.084], [8.067, 1.932, 4.831], [7.615, 6.293, 6.097], [6.746, 9.82, 2.889], [10.003, 1.271, 6.797], [6.76, 5.12, 0.76], [3.147, 5.404, 2.586], [4.027, 1.003, 2.047], [3.23, 1.7, 9.663], [10.262, 7.651, 9.828], [0.817, 3.448, 8.484], [9.434, 5.678, 8.344], [0.403, 7.206, 4.09], [7.431, 7.869, 0.552], [2.667, 5.963, 5.183], [3.264, 8.121, 3.511], [8.755, 3.67, 6.689]], "O": [[7.847, 1.186, 0.584], [9.666, 9.151, 1.455], [5.87, 2.59, 3.105], [8.505, 9.495, 8.768], [10.21, 0.718, 9.54], [1.764, 0.119, 1.031], [2.621, 7.686, 0.6], [3.854, 4.245, 0.339], [4.079, 3.753, 8.146], [2.496, 9.687, 8.248], [4.95, 6.736, 9.521]], "Si": [[5.496, 4.204, 7.39], [2.061, 2.386, 5.374], [2.488, 4.524, 1.195], [2.451, 4.618, 4.029], [1.568, 6.96, 9.985], [7.676, 7.952, 6.693], [2.769, 1.476, 1.018], [4.19, 6.758, 2.975], [10.222, 4.455, 9.442], [9.197, 7.674, 0.854], [6.182, 1.101, 8.872], [8.784, 2.362, 1.025], [7.888, 4.967, 2.08], [6.01, 6.603, 0.458], [5.208, 7.133, 7.948], [9.139, 0.661, 8.267], [10.273, 5.902, 3.129], [9.649, 1.08, 5.057], [7.135, 3.939, 9.791], [4.403, 1.862, 3.51], [10.241, 8.453, 5.366], [7.341, 3.065, 3.688], [6.73, 8.277, 2.258], [2.449, 8.371, 7.284], [6.966, 6.309, 4.507], [3.25, 0.853, 8.134], [10.177, 7.187, 8.167], [2.066, 7.503, 4.521], [0.111, 0.226, 0.827], [4.265, 3.059, 9.626], [0.758, 2.627, 2.791], [7.706, 9.25, 4.212], [0.094, 3.076, 7.008], [7.588, 2.42, 6.469], [8.203, 5.146, 7.273], [4.193, 6.477, 5.737], [4.681, 1.609, 6.234], [7.102, 8.961, 9.403]]}}, "structure_relaxed_by_dft": {"cubic_cell_side_angstrom": 10.28, "positions_angstrom": {"Mg": [[3.195, 9.149, 1.759], [6.111, 0.849, 1.433], [4.953, 9.162, 5.004], [2.239, 4.715, 7.506]], "N": [[2.009, 2.906, 1.641], [4.076, 7.957, 6.79], [9.355, 9.708, 4.588], [1.335, 3.751, 5.913], [10.062, 1.598, 1.782], [5.96, 10.037, 9.89], [1.698, 7.038, 8.151], [6.918, 9.047, 5.689], [0.713, 4.406, 3.316], [2.947, 1.623, 6.625], [9.202, 6.156, 1.831], [4.944, 0.844, 7.736], [4.732, 0.819, 4.772], [4.94, 5.721, 6.996], [7.347, 4.854, 3.729], [7.635, 7.557, 3.541], [8.281, 3.324, 2.264], [5.899, 2.964, 6.287], [3.234, 3.045, 4.236], [6.74, 7.832, 8.134], [5.915, 2.651, 9.785], [7.626, 1.455, 7.912], [9.452, 8.041, 6.844], [1.275, 5.287, 0.165], [6.875, 4.663, 8.278], [0.819, 1.691, 4.272], [1.621, 8.608, 5.787], [5.218, 6.516, 4.405], [5.306, 7.325, 1.822], [8.838, 3.592, 10.056], [8.065, 1.928, 4.813], [7.617, 6.294, 6.096], [6.731, 9.806, 2.881], [9.999, 1.289, 6.784], [6.767, 5.124, 0.743], [3.089, 5.389, 2.635], [4.021, 0.999, 2.046], [3.226, 1.72, 9.66], [10.252, 7.64, 9.83], [0.842, 3.48, 8.438], [9.432, 5.682, 8.338], [0.407, 7.2, 4.093], [7.421, 7.862, 0.552], [2.651, 5.972, 5.22], [3.283, 8.111, 3.532], [8.768, 3.683, 6.65]], "O": [[7.829, 1.186, 0.553], [9.662, 9.146, 1.46], [5.866, 2.587, 3.102], [8.497, 9.5, 8.757], [10.21, 0.724, 9.536], [1.767, 0.121, 1.034], [2.614, 7.691, 0.626], [3.862, 4.254, 0.368], [4.077, 3.771, 8.146], [2.503, 9.69, 8.255], [4.934, 6.741, 9.513]], "Si": [[5.503, 4.201, 7.385], [2.078, 2.341, 5.358], [2.481, 4.527, 1.218], [2.38, 4.585, 4.112], [1.571, 6.961, 9.991], [7.67, 7.954, 6.696], [2.766, 1.485, 1.018], [4.175, 6.721, 2.98], [10.231, 4.459, 9.423], [9.187, 7.671, 0.858], [6.192, 1.111, 8.879], [8.78, 2.353, 1.002], [7.886, 4.966, 2.067], [6.0, 6.599, 0.452], [5.208, 7.133, 7.943], [9.138, 0.676, 8.26], [10.24, 5.891, 3.142], [9.64, 1.073, 5.044], [7.142, 3.938, 9.781], [4.403, 1.857, 3.507], [10.235, 8.451, 5.365], [7.343, 3.063, 3.67], [6.717, 8.258, 2.255], [2.454, 8.38, 7.283], [6.957, 6.291, 4.512], [3.258, 0.862, 8.141], [10.175, 7.189, 8.168], [2.066, 7.505, 4.529], [0.114, 0.223, 0.832], [4.263, 3.077, 9.631], [0.739, 2.623, 2.787], [7.693, 9.236, 4.206], [0.11, 3.1, 6.969], [7.595, 2.424, 6.453], [8.209, 5.148, 7.263], [4.19, 6.471, 5.739], [4.689, 1.599, 6.229], [7.096, 8.957, 9.401]]}}, "run_times": ["melt and quench on the learned potential PET-MAD-S 1.6 (with VASP's single points, to correct its pressure), 5 runs (99 to 101 atoms): 6,084 to 7,688 s each on 4 vCPUs (AMD EPYC).", "r²SCAN+rVV10 relaxation in VASP, 6 runs (97 to 101 atoms): 164 to 398 s each on 16 vCPUs (AMD EPYC, Intel Xeon).", "r²SCAN response to a field in VASP, 4 runs (97 to 101 atoms): 509 to 838 s each on 16 vCPUs (AMD EPYC, Intel Xeon).", "r²SCAN+rVV10 force constants in VASP, 4 runs (97 to 101 atoms): 297 to 389 s each on 16 vCPUs (AMD EPYC, Intel Xeon).", "r²SCAN+rVV10 elastic constants in VASP, 6 runs (97 to 101 atoms): 520 to 752 s each on 16 vCPUs (AMD EPYC, Intel Xeon).", "HSE06 levels in VASP, 4 runs (97 to 101 atoms): 86 to 117 s each on 16 vCPUs (AMD EPYC, Intel Xeon).", "r²SCAN optical spectrum in VASP, 4 runs (97 to 101 atoms): 307 to 663 s each on 16 vCPUs (AMD EPYC, Intel Xeon).", "melt and quench on the learned potential PET-MAD-S 1.6 (97 atoms): 3,723 s on 4 vCPUs (AMD EPYC)."]}